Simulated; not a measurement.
{"formula": "C28H40O2", "space_group": "P-1", "property": "band gap under pressure", "method": {"name": "r²SCAN+rVV10, from cells of slightly less and more volume with the shape and atoms relaxed, at 0 K", "program": "dft", "known_error": "In our tests of r²SCAN on nine mostly stiff crystals without moments, the gap's dE/d ln V was on average 1.0 eV from the measured one and its dE/dP 7 meV per GPa, though a soft crystal's error per GPa can be many times that."}, "notes": ["Its molecules, chains or layers are only weakly bound to one another, so the modulus, and any slope per GPa, is rough."], "caution": "Some of these results are doubtful; see the notes after them.", "values": {"gap_slope_with_pressure_meV_per_GPa": -77.7, "gap_slope_with_log_volume_eV": 0.74, "least_direct_gap_slope_with_log_volume_eV": 0.7, "hydrostatic_bulk_modulus_GPa": 9.5}, "structure": {"cell": {"a": 5.952, "b": 10.063, "c": 10.193, "alpha": 81.27, "beta": 76.71, "gamma": 79.46}, "sites": [["C", "2i", -0.0076, 0.2856, 0.3052], ["C", "2i", 0.0074, 0.3807, 0.4053], ["C", "2i", 0.0575, 0.2002, 0.7821], ["C", "2i", 0.0621, 0.139, 0.3676], ["C", "2i", 0.149, 0.3159, 0.1668], ["C", "2i", 0.1552, 0.233, 0.0574], ["C", "2i", 0.2632, 0.6934, 0.7102], ["C", "2i", 0.2808, 0.4172, 0.14], ["C", "2i", 0.3067, 0.1844, 0.8077], ["C", "2i", 0.3056, 0.265, 0.9229], ["C", "2i", 0.3979, 0.0328, 0.8426], ["C", "2i", 0.4372, 0.3655, 0.9065], ["C", "2i", 0.4321, 0.4473, 0.0113], ["C", "2i", 0.4642, 0.2345, 0.6751], ["H", "2i", 0.0124, 0.6922, 0.2389], ["H", "2i", 0.0551, 0.879, 0.534], ["H", "2i", 0.048, 0.5128, 0.6295], ["H", "2i", 0.0596, 0.8454, 0.1315], ["H", "2i", 0.0637, 0.15, 0.6931], ["H", "2i", 0.0497, 0.065, 0.303], ["H", "2i", 0.1088, 0.6445, 0.4978], ["H", "2i", 0.1838, 0.37, 0.4241], ["H", "2i", 0.2407, 0.1235, 0.3842], ["H", "2i", 0.2881, 0.7587, 0.7798], ["H", "2i", 0.2884, -0.0113, 0.9332], ["H", "2i", 0.2744, 0.4772, 0.2203], ["H", "2i", 0.3165, 0.5875, 0.7481], ["H", "2i", 0.3758, 0.7156, 0.6111], ["H", "2i", 0.3957, -0.0222, 0.7584], ["H", "2i", 0.4086, 0.3415, 0.6408], ["H", "2i", 0.3533, 0.7786, 0.3159], ["H", "2i", 0.4561, 0.1741, 0.5964], ["H", "2i", 0.4224, 0.9804, 0.1437], ["H", "2i", 0.4495, 0.6143, 0.1909], ["O", "2i", 0.039, 0.1395, 0.0781]], "relaxed_in": "r²SCAN+rVV10", "starting_structure": "a measured one from the Crystallography Open Database"}, "ground_state": {"method": "r²SCAN+rVV10", "program": "dft", "energy_above_hull_meV_per_atom": 113, "band_gap_eV": 1.43, "magnetic_order": "none"}, "notes_on_the_results": {"notes": ["With 2% less and more volume (steps of 0.02 in ln V), and the shape and atoms relaxed, the pressure changes by +0.21 and −0.17 GPa, which is a bulk modulus of 9.5 GPa. Each 1% of volume changes a by 0.30%, b by 0.32% and c by 0.33%, and the angles too.", "The r²SCAN+rVV10 gap changes by −16 meV when squeezed and by +14 meV when stretched, so dE/d ln V is 0.74 eV and dE/dP is −77.7 meV per GPa.", "The least direct gap changes by −15 meV when squeezed and by +13 meV when stretched, so its dE/d ln V is 0.70 eV and its dE/dP is −73.7 meV per GPa.", "A slope of under 1 eV in the volume is within the method's error, so even its sign is unsure.", "The remaining notes are on the crystal's structure and ground state.", "Its volume ends 9% smaller than in the measured structure from which it began. The calculation leaves out thermal and zero-point expansion.", "In our tests on crystals of molecules, so narrow a gap in r²SCAN+rVV10 was typically 25 to 40% narrower than HSE06's, which may itself be too narrow."]}, "run_times": {"this_property": ["r²SCAN+rVV10 relaxation in a fixed cell, 11 runs (70 atoms, 72 k-points): from 27 s (1 step) to 3.0 min (8 steps) on 16 vCPUs, summing to 14 min.", "r²SCAN+rVV10 single point with band energies, 3 runs (70 atoms, 20 k-points, bands at 36 k-points): 13 to 31 s each on 16 vCPUs (Intel Xeon), summing to 62 s.", "Together these used 3.9 vCPU-hours."]}}